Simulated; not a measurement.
{"formula": "SnNb2O6", "space_group": "C2/c", "property": "relaxed structure and ground state", "method": {"name": "SCAN", "program": "VASP 6.6.1", "in_general": "The crystal is relaxed with density functional theory in VASP, a plane-wave PAW code, using SCAN, a meta-GGA functional, with spin. DFT starts from a learned potential's guess (PET-MAD or PET-OMat) where that lies near the starting structure, and from the starting structure too where the guess goes far. A few collinear magnetic orders are tried wherever a moment survives, and the relaxation keeps the starting symmetry unless such an order lowers it. All this is at 0 K, for perfectly ordered crystals, without zero-point energy, spin–orbit coupling, a Hubbard U or long-range dispersion forces. VASP gives the energies, forces and stresses, and our own optimiser moves the atoms and the cell, with the stress corrected for the finite cutoff."}, "structure": {"cell": {"a": 17.136, "b": 4.885, "c": 5.583, "beta": 91.36}, "sites": [["Sn", "4e", 0, 0.2296, 0.25], ["Nb", "8f", 0.1697, 0.2402, 0.6754], ["O", "8f", 0.0727, 0.0803, 0.5927], ["O", "8f", 0.1432, 0.4608, 0.9261], ["O", "8f", 0.2193, 0.0602, 0.3512]], "relaxed_in": "SCAN", "starting_structure": "a measured one from the Crystallography Open Database", "before_relaxation": {"space_group": "C2/c", "cell": {"a": 17.093, "b": 4.877, "c": 5.558, "beta": 90.85}, "sites": [["Sn", "4e", 0, 0.2405, 0.25], ["Nb", "8f", 0.1699, 0.2419, 0.6723], ["O", "8f", 0.0731, 0.0799, 0.5987], ["O", "8f", 0.1426, 0.4581, 0.9308], ["O", "8f", 0.2192, 0.0632, 0.3527]]}}, "values": {"volume_Å3_per_atom": 12.98, "density_g_per_cm3": 5.69, "formation_energy_eV_per_atom": -2.603, "band_gap_eV": 1.99, "least_direct_gap_eV": 2.1, "magnetic_order": "none"}, "measured": ["Measured at an unlisted temperature: a = 17.093 Å, b = 4.877 Å, c = 5.558 Å and β = 90.85° (Ercit and Černý, The Canadian Mineralogist 26, 899, 1988; COD 9004194). The relaxed volume is 0.8% larger. In the measured cell, the relaxed fractional coordinates put every atom within 0.06 Å of its measured place."], "notes_on_the_results": {"notes": ["Relaxed SnNb₂O₆: space group C2/c, 18 atoms in the primitive cell, 12.98 Å³ per atom, 5.69 g/cm³", "Neighbours: Sn has 4 O (2 at 2.16 and 2 at 2.37 Å) [SnO₄, all to one side, with angles of 76, 79, 91 and 144°]. Nb has 6 O at 1.83 to 2.20 Å [NbO₆ octahedron, uneven bonds, angles 76 to 101°]. O1 has 1 Nb at 1.88 Å and 2 Sn at 2.16 and 2.37 Å. O2 has 2 Nb at 1.83 and 2.06 Å (151° apart). O3 has 3 Nb (1 at 1.95, 1 at 2.15 and 1 at 2.20 Å). The shortest Nb–Nb distance is 3.42 Å, Sn–Sn 3.58 Å and Sn–Nb 3.71 Å.", "Formation energy: −2.603 eV per atom, from grey Sn (space group Fd-3m), bcc Nb (space group Im-3m) and O₂ molecules.", "Magnetism: no moments survive from a start with parallel spins.", "Band gap (SCAN): 1.99 eV, indirect, from the zone-boundary point k = (1, 0, 0) to a point near k = (0.98, 0.27, −0.15). The least direct gap is 2.10 eV, at a point near k = (0.98, 0.21, 0.05). Here k is in the reciprocal axes of the conventional cell."]}, "run_times": {"this_calculation": ["VASP, SCAN single point (18 atoms, 25 k-points, spin-polarised, light settings): 23 min on 4 vCPUs (Intel Xeon).", "VASP, SCAN single point (18 atoms, 100 k-points): 4.1 min on 16 vCPUs (Intel Xeon).", "The learned potential PET-OMat, finite-difference Hessian to precondition DFT's relaxation (18 atoms): 9 s on 4 vCPUs (Intel Xeon).", "VASP, SCAN relaxation (18 atoms, 25 k-points, 5 steps): 6.0 min on 16 vCPUs (Intel Xeon).", "VASP, SCAN single point with band energies (18 atoms, 36 k-points, bands at 132 k-points): 16 min on 16 vCPUs (AMD EPYC).", "Together these used 8.6 vCPU-hours."]}}